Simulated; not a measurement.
{"property": "core-level binding energies and their shifts (XPS)", "surface": "Mo(110), with half a layer of O in threefold hollows (2×1)", "species": "SiHCl3 (trichlorosilane), after a reaction on the surface. It is split into Cl2HSi (bonded to the surface's O) and Cl (bonded to the surface's Mo). Within the adsorbate 1 Si–Cl bond opened.", "structure_from": "r²SCAN+rVV10 in our DFT code relaxed it, after a search with a learned potential. That search was for the whole adsorbate and met this product on the way, so other products may lie lower, and the barrier to it wasn't calculated. In that functional it lies at -2.03 eV from the clean slab and the free adsorbate.", "series": ["Core levels of the products of the adsorption of the chlorosilanes on Mo(110), with half a layer of O in threefold hollows (2×1), changing the number of Cl", "Core levels of the products of the adsorption of SiHCl3 on metals with adsorbed O, changing the metal, with its usual cover of O", "Core levels of the products of the adsorption of SiHCl3 on the metals, nitrides and oxides that meet in selective deposition, changing the surface"], "slab": "The slab was cut from the bulk crystal, with 4 atomic layers. The lowest 2 are held at the bulk's places. Here its cell has 64 Mo, 8 O, Si, H and 3 Cl in all, on 1.12 nm², which makes 0.89 of the added species per nm². The pattern of O is borrowed from W(110).", "definition": "A binding energy is the energy that takes one electron out of that atom's core shell, with the other electrons relaxed and the nuclei held, as in the main line of an X-ray photoelectron spectrum (XPS). It counts from the Fermi level. For a shift from a gas, the clean face's work function is added. A shift is this line less the other, so that a positive one is a higher binding energy. Its initial-state part is the change in the depth of the shell's Kohn–Sham level without a hole, and its final-state part is the rest, which is negative where the hole is better screened. Satellites, multiplets and vibrations are left out.", "method": "Plane-wave PAW DFT in VASP 6.6.1, in r²SCAN, RPBE and PBEsol, all on that one structure, with a cutoff of 450 eV, real-space projectors, Gaussian smearing of 0.15 eV, a Γ-centred 3×3 mesh, and the Coulomb kernel cut off across the vacuum. The PAW files are Mo_sv, O, Si_GW, H and Cl_GW. Each energy is the difference of two self-consistent total energies, with and without the hole (ΔSCF). The hole is spherical and has no spin, and the rest of the core is frozen. The runs have no spin. The electron goes to the Fermi level. Our own classical correction, for a charge and its mirror image with the calculated dipole, takes out the repulsion of the hole's periodic images. Charges are Bader's, from critic2, and count the hole's own. They're only a rough guide to a shift, since a hole makes its atom's basin swell, and the border between two atoms of one element moves easily. So a species' gain of Bader electrons overstates what the hole draws from the slab, most of all where its atom is bonded to the surface. A bond here is a distance within about 0.4 Å of the sum of two covalent radii. For H that is 0.3 Å, so a line's fragment may be named without an H that bridges to the surface.", "scale": "The calculation gives only differences, so each functional is made to match one measured line of each element, which no shift depends on: Si 2p3/2 at 107.1 eV in SiH4 gas (our estimate from the 107.3 eV that Ozaki et al., 2016 give for Si 2p, which we take for the doublet's centre); Cl 2p3/2 at 207.39 eV in HCl gas (as given by Beach, 1985); Mo 3d5/2 at 227.9 eV from the Fermi level in molybdenum (as given by the X-Ray Data Booklet); O 1s at 539.9 eV in H2O gas (as given by Ozaki et al., 2016).", "known_errors": "Our lab check was on faces of metals, clean and with atoms or small molecules. r²SCAN missed 19 measured shifts of the substrate's own top atoms by 0.07 eV on average, or 20% of their mean size (RPBE by 0.06 eV and PBEsol by 0.06 eV), and by 0.1 at most, and had the right sign in 15 of the 15 of 0.2 eV or more. It missed 34 binding energies by 0.20 eV on average, or 0.05% (RPBE by 0.26 eV and PBEsol by 0.27 eV), and by 0.7 at most. In a change of those from one species or surface to another it missed by 0.29 eV, or 23% of the changes' mean size. That met our own marks. It had no case like this one, with such a species on this sort of substrate, so these values' errors may be larger. On the molecules by which we chose the PAW files, r²SCAN's shifts differed on average from those of all-electron PySCF, whose whole core relaxes, by 0.18 eV for Si (7%; 6 molecules; 0.11 eV in the final-state part alone), 0.09 eV for Cl (3%; 7 molecules; 0.03 eV in the final-state part alone), 0.17 eV for Mo (3%; 4 molecules; 0.04 eV in the final-state part alone) and 0.03 eV for O (2%; 8 molecules; 0.05 eV in the final-state part alone). In tests on Al, Cu or Ru, a line moved by 0.02 eV on average and 0.07 at most with the holes twice as far apart, at the same coverage (6 holes, in PBEsol); by 0.01 eV on average and 0.02 at most with a finer k-mesh (6 holes, in PBEsol); by 0.04 eV on average and 0.14 at most with a cutoff of 600 eV and exact projectors (6 holes, in r²SCAN). At the top of a tall species the holes' distance moved one by 0.11 eV. No thicker slab of a metal was tested. No shift of a surface species from a free molecule was checked against measurements, and such a one also has the error of the face's vacuum level. The lines are for this coverage, and include the field of the species in the other cells. In three PBEsol tests outside metals, a quarter of the coverage moved a line by 0.14 to 0.37 eV, or 14 to 27% of the species' change to the vacuum level. A line also depends on its structure: bonds 0.02 Å shorter moved one molecule's Hf 4f by 0.22 eV.", "substrate": {"about": "Its own lines are of a hole in a supercell of 64 atoms of the bulk crystal, at the slab's calculated lattice. The scales' crystals have lattices of their own, so even a pure metal's line can differ a little from the one that sets its scale.", "binding_energy_eV": {"Mo 3d5/2": {"r²SCAN": 227.9, "RPBE": 227.9, "PBEsol": 227.9}}, "clean_face's_work_function_eV": {"r²SCAN": 5.09, "RPBE": 4.9, "PBEsol": 5.16}, "work_function_with_the_species_in_r²SCAN_eV": 4.83}, "lines": [{"line": "Si 2p3/2", "atom": "Si1", "which_is": "Si in Cl2HSi, bonded to H and 2 Cl, and to O of the surface", "atoms_like_it_with_itself": 1, "bond_lengths_ang": {"H": [1.46], "Cl": [2.03, 2.04], "surface O": [1.65]}, "height_over_the_clean_face's_outermost_heavy_atom_ang": 1.9, "binding_energy_eV": {"r²SCAN": 102.85, "RPBE": 102.71, "PBEsol": 102.64}, "shifts": [{"from": "free SiHCl3's Si bonded to H and 3 Cl", "eV": {"r²SCAN": -1.6, "RPBE": -1.71, "PBEsol": -1.59}, "initial-state_part_in_r²SCAN_eV": 0.27, "final-state_part_in_r²SCAN_eV": -1.87}], "in_r²SCAN": {"bader_charge_without_and_with_the_hole_e": [2.9, 2.37], "species'_gain_of_bader_electrons_with_the_hole": 0.59, "correction_for_the_hole's_images_already_included_eV": -0.07}}, {"line": "Cl 2p3/2", "atom": "Cl2", "which_is": "Cl, bonded to 3 Mo of the surface", "atoms_like_it_with_itself": 1, "bond_lengths_ang": {"surface Mo": [2.49, 2.55, 2.65]}, "height_over_the_clean_face's_outermost_heavy_atom_ang": 0.8, "binding_energy_eV": {"r²SCAN": 199.09, "RPBE": 199.13, "PBEsol": 199.18}, "shifts": [{"from": "free SiHCl3's Cl bonded to Si", "eV": {"r²SCAN": -2.42, "RPBE": -2.48, "PBEsol": -2.25}, "initial-state_part_in_r²SCAN_eV": 0.82, "final-state_part_in_r²SCAN_eV": -3.24}], "in_r²SCAN": {"bader_charge_without_and_with_the_hole_e": [-0.56, -0.05], "species'_gain_of_bader_electrons_with_the_hole": 0.5, "correction_for_the_hole's_images_already_included_eV": -0.01}}, {"line": "Cl 2p3/2", "atom": "Cl3", "which_is": "Cl in Cl2HSi, bonded to Si", "atoms_like_it_with_itself": 2, "bond_lengths_ang": {"Si": [2.03]}, "height_over_the_clean_face's_outermost_heavy_atom_ang": 2.7, "binding_energy_eV": {"r²SCAN": 200.25, "RPBE": 200.25, "PBEsol": 200.17}, "shifts": [{"from": "free SiHCl3's Cl bonded to Si", "eV": {"r²SCAN": -1.26, "RPBE": -1.35, "PBEsol": -1.26}, "initial-state_part_in_r²SCAN_eV": 0.43, "final-state_part_in_r²SCAN_eV": -1.69}], "in_r²SCAN": {"bader_charge_without_and_with_the_hole_e": [-0.74, -0.03], "species'_gain_of_bader_electrons_with_the_hole": 0.36, "range_of_the_like_atoms'_initial-state_shifts_from_this_one_eV": [0.0, 0.06], "correction_for_the_hole's_images_already_included_eV": -0.16}}, {"line": "Mo 3d5/2", "atom": "Mo4", "which_is": "surface Mo bonded to O and 10 Mo, and to Cl of the species", "atoms_like_it_with_itself": 2, "bond_lengths_ang": {"O": [2.07], "Mo": "2.61 to 3.23", "species Cl": [2.65]}, "height_over_the_clean_face's_outermost_heavy_atom_ang": -1.1, "binding_energy_eV": {"r²SCAN": 228.1, "RPBE": 228.06, "PBEsol": 228.06}, "shifts": [{"from": "the substrate's own line", "eV": {"r²SCAN": 0.21, "RPBE": 0.16, "PBEsol": 0.16}, "initial-state_part_in_r²SCAN_eV": 0.36, "final-state_part_in_r²SCAN_eV": -0.15}], "in_r²SCAN": {"bader_charge_without_and_with_the_hole_e": [0.49, 0.04], "range_of_the_like_atoms'_initial-state_shifts_from_this_one_eV": [0.0, 0.06], "correction_for_the_hole's_images_already_included_eV": 0.0}}, {"line": "O 1s", "atom": "O5", "which_is": "surface O bonded to 3 Mo, and to Si of the species", "atoms_like_it_with_itself": 1, "bond_lengths_ang": {"Mo": [2.15, 2.24, 2.25], "species Si": [1.65]}, "height_over_the_clean_face's_outermost_heavy_atom_ang": 0.3, "binding_energy_eV": {"r²SCAN": 531.89, "RPBE": 531.85, "PBEsol": 532.05}, "in_r²SCAN": {"bader_charge_without_and_with_the_hole_e": [-1.45, -0.92], "correction_for_the_hole's_images_already_included_eV": -0.02}}, {"line": "Mo 3d5/2", "atom": "Mo6", "which_is": "surface Mo bonded to 2 O and 10 Mo, and to Cl of the species", "atoms_like_it_with_itself": 1, "bond_lengths_ang": {"O": [2.04, 2.24], "Mo": "2.68 to 3.17", "species Cl": [2.55]}, "height_over_the_clean_face's_outermost_heavy_atom_ang": -1.1, "binding_energy_eV": {"r²SCAN": 228.3, "RPBE": 228.26, "PBEsol": 228.27}, "shifts": [{"from": "the substrate's own line", "eV": {"r²SCAN": 0.41, "RPBE": 0.36, "PBEsol": 0.37}, "initial-state_part_in_r²SCAN_eV": 0.55, "final-state_part_in_r²SCAN_eV": -0.14}], "in_r²SCAN": {"bader_charge_without_and_with_the_hole_e": [0.61, 0.17], "correction_for_the_hole's_images_already_included_eV": 0.0}}], "agreement_of_the_functionals": {"shifts_whose_sign_they_agree_on": 5, "shifts_whose_sign_they_disagree_on": 0, "their_mean_span": "0.11 eV, or 9% of the shifts' mean size"}, "clean_face's_top_atoms'_binding_energies_in_r²SCAN_eV": ["O bonded to 3 Mo, 0.0 Å deep: 530.12", "Mo bonded to 2 O and 10 Mo, 1.1 Å deep: 228.29", "Mo bonded to O and 10 Mo, 1.2 Å deep: 228.05", "Mo bonded to 14 Mo, 3.4 Å deep: 228.01"], "structure": {"about": "In Å, with z along the outward normal. The atoms with lines are numbered, and the rest of the species and the slab's nearest atoms follow.", "cell_ang": [[10.891, 0.0, 0.0], [-3.63, 10.268, 0.0], [0.0, 0.0, 21.0]], "atoms": ["Si1 0.00 0.00 0.00", "Cl2 2.00 2.74 -1.08", "Cl3 1.81 -0.53 0.76", "Mo4 2.25 4.48 -3.06", "O5 0.12 0.11 -1.64", "Mo6 0.58 1.83 -3.00", "H -0.44 1.28 0.56", "Cl -1.40 -1.42 0.41", "O -0.89 2.76 -1.92", "O 3.76 5.31 -1.91", "Mo 1.50 -0.77 -3.03", "Mo -1.37 -0.64 -3.15", "Mo 3.26 1.82 -3.03", "Mo -0.36 4.38 -3.06", "Mo 1.39 6.98 -3.10", "O 0.97 -2.40 -1.93", "Mo 1.49 3.11 -5.27", "Mo 3.31 5.68 -5.26", "Mo -0.33 0.53 -5.27", "Mo -2.23 1.89 -3.13", "O 4.74 2.72 -1.91", "Mo 5.14 4.34 -3.05", "Mo 0.57 5.68 -5.31", "Mo 4.23 6.90 -3.05", "Mo -1.23 3.10 -5.26", "Mo 2.37 0.55 -5.28", "Mo 4.20 3.11 -5.23", "O 2.78 7.85 -1.94"]}, "run_times": ["the ground state of a slab in VASP, in PBEsol and then RPBE and then r²SCAN (77 atoms): 3,017 s on 16 vCPUs (AMD EPYC).", "a core hole of a slab in VASP, in PBEsol and then RPBE and then r²SCAN, 6 runs (77 atoms): 2,468 to 4,477 s each on 16 vCPUs (AMD EPYC, Intel Xeon)."]}